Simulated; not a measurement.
{"title": "Diffusion of Pt through TiSi, by Ti vacancies", "series": ["Guests in TiSi, on the Ti site", "Pt in silicides, on a metal's site"], "method": "Plane-wave PAW DFT in our DFT code, in a neutral periodic cell of the ideal crystal, of fixed size, at 0 K, with no zero-point energy or spin–orbit coupling. The learned potential PET-MAD-S 1.6 proposed starting structures, and gives none of the values. r²SCAN relaxed them with quicker settings: a 2×2×2 k-mesh, a smearing of 0.2 eV, coarser grids, larger cores for a host's late metals, and plane waves that fade out around 390 eV. r²SCAN's energies are single points at those structures, on a 6×6×5 mesh (interpolated from a coarser one) with that cutoff at 570 eV and a search for lower electronic and magnetic states, and are extrapolated from a smearing of 0.1 eV to none. PBEsol, RPBE and optB86b-vdW gave single points on the coarse mesh, with spin only where r²SCAN has moments and with those structures stretched to each one's own lattice, and take r²SCAN's correction for the mesh.", "search": "The potential found 18 forms and tried 81 paths between them. r²SCAN then made 15 relaxations, screened the saddles that could matter by single points, and made 14 climbing-image elastic bands, from bent starts. No saddle's vibrations were calculated. The search allows one vacancy, within 5.8 Å of the guest, and at most one host atom on a wrong site, so it leaves out clusters of vacancies. This is diffusion through the perfect lattice, while in a real film grain boundaries are often much faster.", "definitions": "The migration barrier is the highest saddle of the lowest path found on which the guest can travel without end, over the defect's lowest form. The pair has to travel as a whole, so the vacancy must also get round the guest, or leave it and come back. A binding energy is positive where the two attract. The activation energies are the highest saddle over the lone guest on its site, with and without the cost of making the vacancy, and hold at low temperature while few guests are paired. But where a vacancy costs less than the binding energy, most guests on these sites are paired in equilibrium, so the one with equilibrium vacancies counts from the pair, and equals the migration barrier. Clusters aren't allowed for. A guest that prefers another sort of site has to pay that difference too. A removed host atom goes to a reservoir at either of two limits. Each is where the host meets that pure element (hexagonal close-packed Ti; diamond-cubic Si) or, if that comes first, where the other element's vacancies cost nothing. Each method has its own limits, which are named as in r²SCAN. These are outer bounds, which ignore antisites, the host's other compounds and any that the guest would form. A relaxation volume is by how much the defect would swell the crystal at a fixed shape (which the bulk modulus also assumes), and directions are on the conventional cell's three axes.", "known_errors": "Against measurements, the main method's activation energies with equilibrium vacancies, taken at a pure element's chemical potential or midway between the two and not at these records' narrower limits, were 51% off on average (2.25 eV, and at worst 101% too high, for Mo in MoSi₂) for 10 cases in TiC, ZrC, NbC, NiAl, MoSi₂, TiSi₂, CoSi₂ and TiN, and 9 were too high. That misses our mark for the values. The other functionals erred alike. The cell's size and the search's limits explain a part. The rest, which wasn't tested, is probably that real samples are off stoichiometry, and diffuse by clusters of defects or along boundaries. So diffusion in a real film may be many decades faster. The barrier wasn't checked apart from the other terms. In tests, a final mesh 1.6 times as dense moved 9 barriers by 0.01 eV on average (0.4% of their size, and 0.03 eV at most), and 21 vacancies' formation energies by 0.03 eV on average (1.4% of their size, and 0.13 eV at most). Cells of twice the size moved 14 barriers by 0.09 eV on average (3.0% of their size, and 0.39 eV at most), and 12 vacancies' formation energies by 0.07 eV on average (2.3% of their size, and 0.29 eV at most). VASP in our DFT code's place moved 7 barriers by 0.01 eV on average (0.3% of their size, and 0.02 eV at most), and 4 vacancies' formation energies by 0.01 eV on average (0.3% of their size, and 0.02 eV at most). The search can miss a lower path or form. Of 53 routes that a test searched again, twice as hard and with other potentials, 4 ended with a saddle or a resting form over 0.1 eV lower, and 2 with one that much higher, by up to 23% of the barrier. Binding energies are less sure in proportion. The denser mesh moved 7 of them by 0.03 eV on average (9% of their size, and 0.06 eV at most), and the larger cells moved 10 by 0.04 eV (10%, and 0.14 eV at most).", "host": {"name": "TiSi", "structure": "FeB type", "space_group": "Pnma (62)", "r²SCAN lattice constants, Å": [6.507, 3.631, 4.99], "r²SCAN bulk modulus, GPa": 155, "supercell": "96 sites, at least 11.91 Å from their images", "formation energy, eV per atom": {"r²SCAN": -0.8, "PBEsol": -0.85, "RPBE": -0.74, "optB86b-vdW": -0.77}, "r²SCAN mean Bader charges, e": {"Ti": 1.26, "Si": -1.26}, "r²SCAN chemical potentials, in eV from the pure elements'": {"Ti-rich": {"Ti": 0.0, "Si": -1.61}, "Si-rich": {"Ti": -1.61, "Si": 0.0}}}, "values": {"migration barrier, eV": {"r²SCAN": 3.31, "PBEsol": 3.29, "RPBE": 3.07, "optB86b-vdW": 3.19}, "vacancy's formation energy, eV": {"against pure Ti": {"r²SCAN": 3.43, "PBEsol": 3.44, "RPBE": 3.09, "optB86b-vdW": 3.26}, "Ti-rich": {"r²SCAN": 3.43, "PBEsol": 3.44, "RPBE": 3.09, "optB86b-vdW": 3.26}, "Si-rich": {"r²SCAN": 1.82, "PBEsol": 1.74, "RPBE": 1.61, "optB86b-vdW": 1.71}}, "activation energy with equilibrium vacancies, eV": {"Ti-rich": {"r²SCAN": 6.16, "PBEsol": 6.23, "RPBE": 5.66, "optB86b-vdW": 5.94}, "Si-rich": {"r²SCAN": 4.55, "PBEsol": 4.52, "RPBE": 4.19, "optB86b-vdW": 4.4}}, "binding energy of the lowest pair, eV": {"r²SCAN": 0.58, "PBEsol": 0.51, "RPBE": 0.5, "optB86b-vdW": 0.51}, "activation energy at a fixed concentration of vacancies, eV": {"r²SCAN": 2.73, "PBEsol": 2.78, "RPBE": 2.57, "optB86b-vdW": 2.68}, "r²SCAN binding energy of a pair 5.02 Å apart, partly with the quicker settings, eV": 0.2, "the path's highest hop that moves the guest": {"in which": "the guest moves 3.02 Å", "its top over the lowest pair, eV": {"r²SCAN": 1.28, "PBEsol": 1.36, "RPBE": 1.13, "optB86b-vdW": 1.27}}, "directions": "That barrier is for travel along [0 1 0] or any equivalent. A vacancy that goes further than 5.8 Å from the guest wasn't tried, and might open more directions at that barrier.", "migration barrier in all three dimensions (an upper bound), eV": {"r²SCAN": 3.76, "PBEsol": 3.78, "RPBE": 3.48, "optB86b-vdW": 3.66}, "agreement": "r²SCAN, PBEsol, RPBE and optB86b-vdW put the migration barrier from 3.07 to 3.31 eV, a spread of 7% of r²SCAN's value."}, "rates": {"about": "Each is log₁₀ of a rate in s⁻¹, as ν exp(−E/kT) with that functional's energy. ν is 5.5 THz, the frequency in a sine-shaped well of the limiting hop's r²SCAN height, length and mass. That leaves out the entropy and the number of equivalent hops, which can add two or more decades, and an error of 0.1 eV is 0.75 decades at 400 °C.", "one pair's passages over the highest saddle": {"100 °C": {"r²SCAN": -32.0, "PBEsol": -31.7, "RPBE": -28.7, "optB86b-vdW": -30.4}, "400 °C": {"r²SCAN": -12.0, "PBEsol": -11.9, "RPBE": -10.2, "optB86b-vdW": -11.2}, "800 °C": {"r²SCAN": -2.8, "PBEsol": -2.7, "RPBE": -1.7, "optB86b-vdW": -2.3}}}, "the lowest form, in r²SCAN": {"form": "The guest is on a site of Ti, 0.19 Å from its centre. Empty site: Ti (3.0 Å from the guest).", "guest's nearest atoms' distances, Å": {"Si": [2.43, 2.47, 2.54, 2.6, 2.69, 2.8, 2.82], "Ti": [3.15]}, "guest's Bader charge, e": -1.1, "guest's Bader volume, Å³": 21.7, "guest's moment, μB": 0.0, "relaxation volume, Å³": -2.7, "atoms around the guest (x y z from it, Å)": "Si -0.88 -0.07 -2.27; Si -1.36 1.70 1.18; Si 1.90 1.68 0.17; Si -1.28 -1.93 1.19; Si 1.85 -1.94 0.17; Si -0.77 -0.12 2.69; Si 2.50 -0.13 -1.29; Ti 1.07 1.71 -2.42; Ti -2.23 -1.97 -1.19; Ti 1.03 -1.92 -2.39; Ti 1.04 1.68 2.59; Ti 1.05 -1.96 2.59; Ti -3.20 -0.16 1.33"}, "the highest saddle, in r²SCAN": {"on a hop in which": "an atom of Ti moves 3.23 Å", "that atom's nearest atoms' distances, Å": {"Si": [2.32, 2.34, 2.94, 2.95], "Ti": [2.88, 2.95]}, "guest's nearest atoms' distances, Å": {"Si": [2.44, 2.45, 2.53, 2.59, 2.79, 2.8, 2.83], "Ti": [3.06, 3.14]}, "guest's Bader charge, e": -1.14, "guest's Bader volume, Å³": 21.5, "guest's moment, μB": 0.0, "relaxation volume, Å³": 4.0, "atoms around the guest (x y z from it, Å)": "Si -1.32 1.68 1.17; Si -0.58 -0.05 -2.38; Si 1.93 1.63 0.14; Si -1.24 -1.95 1.16; Si 1.88 -2.06 0.21; Si -0.75 -0.15 2.69; Si 2.61 -0.30 -1.07; Ti -2.21 1.70 -1.26; Ti -2.15 -1.93 -1.23; Ti 1.07 1.66 2.56; Ti 1.10 -1.99 -2.37; Ti -3.14 -0.15 1.23; Ti 1.06 -1.97 2.60"}, "path": {"about": "Energies here are r²SCAN's with the quicker settings, over form A, which is the lowest with the final ones. These hops can be repeated without end, and each round advances the guest by 3.63 Å along [0 1 0] on average.", "forms": {"A": {"energy, eV": 0.0, "form": "The guest is on a site of Ti, 0.19 Å from its centre. Empty site: Ti (3.0 Å from the guest)."}, "B": {"energy, eV": 0.15, "form": "The guest is on a site of Ti, 0.17 Å from its centre. Empty site: Ti (3.1 Å from the guest)."}, "C": {"energy, eV": 0.34, "form": "The guest is on a site of Ti, 0.07 Å from its centre. Empty site: Ti (5.0 Å from the guest)."}, "D": {"energy, eV": 0.19, "form": "The guest is on a site of Ti, 0.17 Å from its centre. Empty site: Ti (3.2 Å from the guest)."}, "E": {"energy, eV": 0.19, "form": "The guest is on a site of Ti, 0.12 Å from its centre. Empty site: Ti (3.4 Å from the guest)."}}, "hops": [{"from": "B", "to": "C", "in which": "an atom of Ti moves 3.23 Å", "top, eV": 3.27}, {"from": "C", "to": "B", "in which": "an atom of Ti moves 3.23 Å", "top, eV": 3.27}, {"from": "B", "to": "D", "in which": "the guest moves 3.02 Å", "top, eV": 1.29}, {"from": "D", "to": "E", "in which": "an atom of Ti moves 3.27 Å", "top, eV": 3.21}, {"from": "E", "to": "D", "in which": "an atom of Ti moves 3.27 Å", "top, eV": 3.21}, {"from": "D", "to": "B", "in which": "the guest moves 3.02 Å", "top, eV": 1.29}]}, "run_times": ["r²SCAN relaxation of the perfect supercell, in our DFT code (96 atoms): 67 s on 16 vCPUs (AMD EPYC).", "r²SCAN single points at the full cutoff, on the fine mesh with a search for lower electronic states, and on the coarse mesh, in our DFT code, 11 runs (95 to 96 atoms): 29 to 47 s each on one H100.", "single points in PBEsol, RPBE, optB86b-vdW, in our DFT code, 4 runs (95 to 96 atoms): 12 to 41 s each on one H100.", "relaxations of a reference crystal or molecule in each functional, in our DFT code, 8 runs (1 to 8 atoms): 11 to 177 s each on 8 vCPUs (AMD EPYC, AMD EPYC 9755, Intel Xeon Platinum 8259CL).", "a search for forms and paths with the learned potential PET-MAD-S 1.6, which only proposes structures (95 atoms): 1,141 s on 8 vCPUs (AMD EPYC).", "a stretch of the search for the lowest path, which is many r²SCAN relaxations and elastic bands, in our DFT code (95 atoms): 249 s on one H100.", "a search for single sites' forms with the learned potential PET-MAD-S 1.6, which only proposes structures, 2 runs (95 to 96 atoms): 69 to 288 s each on 4 vCPUs (Intel Xeon).", "r²SCAN relaxations of one site, in our DFT code, 2 runs (95 to 96 atoms): 68 to 77 s each on 8 vCPUs (AMD EPYC, AMD EPYC 9755)."]}